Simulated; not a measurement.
{"formula": "CsSnVBr6", "space_group": "P312", "property": "electric field gradients and quadrupole couplings", "method": {"name": "r²SCAN+U+rVV10 (U = 1 eV on V)", "program": "dft", "known_error": "In our tests on 74 crystals, none a known magnet or with a U, 83 quadrupole couplings lay typically 10% from the measured ones, but small ones can be far off, and in four salts with nearly degenerate d orbitals Fe's Mössbauer splittings were mostly 1.6 to 3 times too large."}, "notes": ["The gradients are for atoms at rest. Vzz is the tensor's principal value of largest size. A coupling is the size of eQVzz/h, for the isotope's tabulated quadrupole moment Q (Stone, IAEA, INDC(NDS)-0833, 2021).", "Spin–orbit coupling is left out, which can move the gradients at and beside Sn. In our tests it moved some heavy elements' by next to nothing, and Bi's in Bi₂Se₃ by over half.", "The gradients are those of the magnetic state, whose order, uneven filling of the orbitals or slight distortion can give a site a gradient or an asymmetry that the structure's symmetry forbids. Where it makes a site's atoms differ, the largest is given. An NQR line leaves out the hyperfine field of that order, which would split it.", "The remaining notes are on the crystal's structure and ground state.", "In our tests on five chlorides and bromides, the gap in r²SCAN with a U was up to 1.5 eV too narrow.", "r²SCAN+U+rVV10 can choose the wrong magnetic order, or give one to a crystal that really has none."], "caution": "The crystal's structure or ground state is in some doubt; see the notes after the results.", "values": {"sites": {"Cs": {"Vzz_1e21_V_per_m2": -6.19, "asymmetry": 0.0, "isotope": "133Cs", "quadrupole_coupling_size_MHz": 0.513, "highest_NQR_line_MHz": 0.11}, "Sn": {"Vzz_1e21_V_per_m2": 1.57, "asymmetry": 0.0}, "V": {"Vzz_1e21_V_per_m2": 0.143, "asymmetry": 0.0, "isotope": "51V", "quadrupole_coupling_size_MHz": 0.179, "highest_NQR_line_MHz": 0.038}, "Br": {"Vzz_1e21_V_per_m2": -21.1, "asymmetry": 0.75, "Vzz_axis": "at 88° to its shortest bond (to V)", "isotope": "79Br", "quadrupole_coupling_size_MHz": 157, "highest_NQR_line_MHz": 85.6}}}, "structure": {"cell": {"a": 6.992, "c": 8.064}, "sites": [["Cs", "1a", 0, 0, 0], ["Sn", "1d", "1/3", "2/3", 0.5], ["V", "1f", "2/3", "1/3", 0.5], ["Br", "6l", 0.3718, 0.0221, 0.6888]], "relaxed_in": "r²SCAN+U+rVV10 (U = 1 eV on V)", "starting_structure": "a calculated one from the Alexandria database"}, "ground_state": {"method": "r²SCAN+U+rVV10", "program": "dft", "energy_above_hull_meV_per_atom": 90, "magnetic_order": "antiferromagnetic", "kind_of_order_is_decided_in_this_method": false}, "notes_on_the_results": {"notes": ["By Löwdin's projections, Br's p orbital along the axis of Vzz holds 1.94 electrons, and the two across it 1.73 each on average. These counts move charge from anions to cations, so they compare only between sites with like neighbours, and to about 0.03 electron. In our tests such counts followed large changes of a gradient, but not always those of about 10%.", "The remaining notes are on the crystal's structure and ground state.", "The magnetic order is undecided, since the lowest states are too close to rank with confidence.", "The gap depends on the order: in r²SCAN+U+rVV10 and on the same k-points, another state, with a net moment of 2.0 μB per formula unit, has a gap that is 0.06 eV narrower."]}, "run_times": {"this_property": ["r²SCAN+U+rVV10 single point with electric field gradients (18 atoms, 54 k-points, spin-polarised): 84 s on 16 vCPUs (Intel Xeon).", "r²SCAN+U+rVV10 single point (18 atoms, 54 k-points, spin-polarised): 1.9 min on 16 vCPUs (Intel Xeon).", "Together these used 53 vCPU-minutes."]}}